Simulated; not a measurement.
{"formula": "TaWB", "space_group": "Cmcm", "property": "surface energy and work function", "of": {"face": "(1 1 0)", "terminations": ["W, with B at 0.52 Å beneath it as cut", "Ta, with Ta at 0.55 Å beneath it as cut"]}, "method": {"name": "r²SCAN on a slab", "program": "dft", "known_error": "In our r²SCAN tests, work functions were 0.2 eV too low on average and up to 0.7 (37 faces of 16 crystals), and five elements' mean surface energies within 21% of measurement; compounds' are untested."}, "notes": ["The surface stress is rough: in our test on one face of a metal, it went from 0.8 to 1.9 N/m with the mesh and the thickness.", "The cut breaks 24.8 Ta–B (2.39 to 2.43 Å), 20.7 Ta–W (2.84 to 3.19 Å), 16.5 W–W (2.71 to 3.25 Å) and 8.3 Ta–Ta (3.25 Å) bonds per nm², for the two new faces together.", "The slab's two sides differ, so its energy and stress are their means, and any pair of numbers is in the order of the terminations.", "The slab is bare and stoichiometric. A learned potential (PET-OMat) chose its cut and starting positions, from which r²SCAN relaxed it, with its middle held. A reconstruction may have been missed, and no other thickness was tried.", "The values leave out spin–orbit coupling."], "values": {"mean_surface_energy_J_per_m2": 4.33, "work_function_eV": [4.21, 4.26], "mean_tensile_surface_stress_averaged_over_directions_N_per_m": 3.4, "outer_atoms_move_out_from_slab_middle_A": [{"W": -0.22}, {"Ta": -0.15}]}, "structure": {"cell": {"a": 3.253, "b": 14.91, "c": 3.17}, "sites": [["Ta", "4c", 0, 0.0858, 0.25], ["W", "4c", 0, 0.2997, 0.25], ["B", "4c", 0, 0.4649, 0.25]], "relaxed_in": "r²SCAN", "starting_structure": "a calculated one from the Alexandria database", "slab": {"atoms": 30, "thickness_A": 15.9, "surface_cell": {"a": 3.17, "b": 7.63, "gamma": 90.0}}}, "ground_state": {"method": "r²SCAN", "program": "dft", "energy_above_hull_meV_per_atom": 21, "magnetic_order": "none"}, "notes_on_the_results": {"notes": ["Another cut of this face gives 4.28 J/m², as the mean of its two sides.", "The remaining notes are on the crystal's structure and ground state.", "Spin–orbit coupling takes the ground state's density of states at the Fermi level from 0.29 to 0.23 per eV per atom."]}, "run_times": {"this_property": ["The learned potential PET-OMat, first guess at the structure, which DFT may not use (6 atoms): 9 s on 4 vCPUs (AMD EPYC).", "The learned potential PET-OMat, screening and relaxations of candidate slabs, 4 runs (at most 112 atoms): from 27 s (1 face) to 2.9 min (14 faces) on 16 vCPUs (AMD EPYC), summing to 4.5 min.", "r²SCAN relaxation in a fixed cell (12 atoms, 144 k-points, cell with vacuum, 6 steps): 17 s on 16 vCPUs (Intel Xeon).", "r²SCAN single point, 9 runs: from 9 s (12 atoms, 1,428 k-points) to 3.1 min (60 atoms, 72 k-points, cell with vacuum) on 16 vCPUs, summing to 10 min.", "r²SCAN single point (6 atoms, 2,754 k-points): 46 s on 4 vCPUs (Intel Xeon Platinum 8259CL).", "r²SCAN relaxation in a fixed cell, 4 runs (cell with vacuum): from 62 s (30 atoms, 60 k-points, 6 steps) to 3.9 min (60 atoms, 36 k-points, 7 steps) on 16 vCPUs, summing to 8.3 min.", "Together these used 6.3 vCPU-hours.", "These runs were for 5 cuts of its faces together."]}}